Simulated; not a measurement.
{"formula": "RuCuGa2", "space_group": "P4/mmm", "property": "relaxed structure and formation energy", "method": {"name": "r²SCAN", "program": "dft", "known_error": "On alloys and other crystals with few anions or none in our tests, it missed measured formation enthalpies by 0.05 eV per atom and volumes by 1.5% on average. Its competing phases and elements may have used any of our builds. Put on one zero, their energies agreed within 0.13 meV per atom in nine of ten, but about one magnetic run in fifty ended in another state."}, "notes": ["A learned potential took the relaxation's first steps, and DFT finished it. No distortion of lower symmetry was looked for, except any that an order of spins or orbitals brings, so the crystal may be unstable against one.", "The hull is built from a list of measured and predicted phases of these elements, in the same method. Most of those were relaxed by a learned potential and then loosely by DFT, which in a few left the potential's cell as it was.", "In our tests the cohesive energies of 22 transition metals missed by 0.4 eV per atom on average, and a compound carries its elements' errors in proportion.", "The states at the Fermi level are averaged over about 0.1 eV.", "The formation energy is relative to hcp Ru, fcc Cu and α-Ga.", "Our list of phases has no other structure of this formula, so none was compared."], "values": {"formation_energy_eV_per_atom": -0.227, "energy_above_hull_meV_per_atom": 102, "cohesive_energy_eV_per_atom": 4.19, "band_gap_eV": 0.0, "states_at_fermi_level_per_eV_per_atom": 0.29, "unenhanced_sommerfeld_coefficient_mJ_per_K2_per_mol_of_atoms": 0.69, "density_g_per_cm3": 9.42, "volume_Å3_per_atom": 13.39, "magnetic_order": "none", "dimensions_of_bonding": 3, "is_polar": false, "nearest_neighbours_Å": {"Ru–Ga": 2.59, "Cu–Ga": 2.6}, "neighbours": {"Ru": "8 Ga at 2.59 Å, 2 Cu at 2.77 Å and 4 Ru at 3.11 Å", "Cu": "8 Ga at 2.60 Å and 2 Ru at 2.77 Å", "Ga": "4 Ru at 2.59 Å, 4 Cu at 2.60 Å and 2 Ga at 2.75 and 2.79 Å"}, "shortest_distances_of_other_pairs_Å": {"Cu–Cu": 3.11}, "lowest_mixture_of_other_formulas": [{"formula": "RuGa2", "space_group": "Fddd", "share_of_atoms": 0.75, "formation_energy_eV_per_atom": -0.439, "structure_is_from": "the Materials Project"}, {"formula": "Cu", "share_of_atoms": 0.25}], "energy_above_that_mixture_meV_per_atom": 102}, "structure": {"cell": {"a": 3.11, "c": 5.539}, "sites": [["Ru", "1a", 0, 0, 0], ["Cu", "1b", 0, 0, 0.5], ["Ga", "2h", 0.5, 0.5, 0.248]], "relaxed_in": "r²SCAN", "before_relaxation": {"source": "a calculated one from the Alexandria database", "space_group": "P4/mmm", "cell": {"a": 3.152, "c": 5.6}, "sites": [["Ru", "1a", 0, 0, 0], ["Cu", "1b", 0, 0, 0.5], ["Ga", "2h", 0.5, 0.5, 0.2477]]}}, "notes_on_the_results": {"notes": ["No lower state came from starting with parallel spins."]}, "run_times": {"relaxation_and_ground_state": ["The learned potential PET-MAD, first guess at the structure, which DFT may not use (4 atoms): 13 s on 4 vCPUs (AMD EPYC).", "r²SCAN single point, 4 runs (4 atoms): from 4 s (192 k-points, spin-polarised) to 17 s (576 k-points, spin-polarised, light settings) on 4 vCPUs, summing to 38 s.", "r²SCAN relaxation (4 atoms, 720 k-points, 5 steps): 16 s on 4 vCPUs (Intel Xeon).", "r²SCAN relaxation (4 atoms, 3,872 k-points, 7 steps): 11 s on 16 vCPUs (Intel Xeon).", "r²SCAN single point with band energies (4 atoms, 810 k-points, bands at 342 k-points): 21 s on 4 vCPUs (Intel Xeon).", "Together these used 8.8 vCPU-minutes."]}}